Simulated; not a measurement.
{"formula": "Zr3Ni4Bi4", "space_group": "I-42m", "property": "band gap", "method": {"name": "HSE06, without phonons or spin–orbit coupling, but for the values that name the coupling", "program": "dft", "known_error": "In our tests on eight compounds of Cr, Fe, Co or Ni without moments, HSE06's gap was always wider than the measured one, by 0.5 to 2.3 eV, about as much as it lay above plain r²SCAN's."}, "notes": ["HSE06's band edges were sought on its k-mesh, at points where the ground state's bands lie at or near their edges, and where its own levels pointed to a narrower gap. So a place that symmetry doesn't fix is usually taken from those bands, and is only rough.", "The change that spin–orbit coupling makes to the gap is from HSE06 made self-consistent with it.", "Coordinates of k are in the reciprocal axes of the conventional cell."], "values": {"band_gap_eV": 0.65, "gap_type": "indirect", "valence_top_at": "zone-boundary point k = (0.5, 0.5, 0)", "conduction_bottom_at": "zone-boundary point k = (0, 0, 1)", "least_direct_gap_eV": 1.27, "least_direct_gap_at": "near k = (0.12, 0.12, 0)", "band_gap_with_spin_orbit_eV": 0.58, "least_direct_gap_with_spin_orbit_eV": 1.12}, "structure": {"cell": {"a": 6.205, "c": 12.228}, "sites": [["Zr", "2a", 0, 0, 0], ["Zr", "4d", 0, 0.5, 0.25], ["Ni", "8i", 0.2345, 0.2345, 0.1301], ["Bi", "4c", 0, 0.5, 0], ["Bi", "4e", 0, 0, 0.2682]], "relaxed_in": "r²SCAN", "starting_structure": "a calculated one from the Open Quantum Materials Database"}, "ground_state": {"method": "r²SCAN", "program": "dft", "energy_above_hull_meV_per_atom": 0, "band_gap_eV": 0.62, "band_gap_with_spin_orbit_eV": 0.56, "magnetic_order": "none"}, "run_times": {"this_property": ["HSE06 single point with band energies, 2 runs (11 atoms): 27 s (16 k-points, bands at 1 k-point) and 75 s (75 k-points, bands at 7 k-points) on 16 vCPUs (AMD EPYC).", "HSE06+SOC single point with band energies (11 atoms, 16 k-points, bands at 1 k-point): 3.3 min on 16 vCPUs (AMD EPYC).", "Together these used 80 vCPU-minutes."]}}